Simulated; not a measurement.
{"formula": "C7H7BrN2O", "space_group": "P-1", "property": "effective masses", "method": {"name": "r²SCAN+rVV10 without spin–orbit coupling or phonons, as the bare bands' conductivity masses, averaged over each edge's carriers at 300 K", "program": "The DFT code and BoltzTraP2 26.3.1"}, "notes": ["A carrier's mass is the harmonic mean over directions.", "The distance to the next band is the least at one k-point, among the states within 0.1 eV of the edge.", "Values are capped at 50 mₑ. A heavier mass is only rough, and the interpolation's noise can make it far too light.", "The remaining notes are on the crystal's structure and ground state.", "In a crystal of molecules, the gap in r²SCAN+rVV10 was typically 35 to 45% narrower than by G₀W₀ in our tests."], "caution": "Some of these results are doubtful; see the notes after them.", "structure": {"cell": {"a": 7.115, "b": 7.655, "c": 8.207, "alpha": 66.23, "beta": 66.46, "gamma": 72.45}, "sites": [["C", "2i", 0.1271, 0.3328, 0.3037], ["C", "2i", 0.1711, 0.1795, 0.0685], ["C", "2i", 0.1773, 0.2365, 0.4868], ["C", "2i", 0.2293, 0.0115, 0.0244], ["C", "2i", 0.2594, 0.0068, 0.3484], ["C", "2i", 0.3065, 0.84, 0.1439], ["C", "2i", 0.3237, 0.8348, 0.3082], ["H", "2i", -0.0386, 0.3905, 0.3269], ["H", "2i", 0.1159, 0.3194, 0.9816], ["H", "2i", 0.2168, 0.016, 0.8958], ["H", "2i", 0.2176, 0.4479, 0.2066], ["H", "2i", 0.2901, 0.9318, 0.6124], ["H", "2i", 0.3582, 0.7094, 0.1053], ["H", "2i", 0.3859, 0.7042, 0.402], ["O", "2i", 0.1539, 0.3076, 0.6025], ["N", "2i", 0.188, 0.1732, 0.2285], ["N", "2i", 0.2524, 0.0436, 0.5001], ["Br", "2i", 0.3453, 0.6329, 0.8025]], "relaxed_in": "r²SCAN+rVV10", "starting_structure": "a measured one from the Crystallography Open Database"}, "values": {"electron_mass_mₑ": 2.4, "electron_masses_by_direction_mₑ": {"at 7° from [1−1−1]": 1.4, "at 2° from [11−1]": 2.0, "at 13° from [1−11]": 19}, "electron_density_of_states_mass_mₑ": 3.2, "effective_density_of_conduction_states_at_300_K_per_cm3": 1.4e+20, "conduction_bottom_at": "Γ", "distance_to_the_next_conduction_band_eV": 0.36, "hole_mass_mₑ": 8.3, "hole_masses_by_direction_mₑ": {"at 23° from [1−11]": 3.6, "at 14° from [11−1]": 15, "at 13° from [1−1−1]": "over 50"}, "hole_density_of_states_mass_mₑ": 8.5, "effective_density_of_valence_states_at_300_K_per_cm3": 6.2e+20, "valence_top_at": "Γ", "distance_to_the_next_valence_band_eV": 0.03}, "ground_state": {"method": "r²SCAN+rVV10", "program": "dft", "energy_above_hull_meV_per_atom": 216, "magnetic_order": "none"}, "notes_on_the_results": {"notes": ["Holes, whose edge lies at Γ: 3.62 mₑ at 23° from [1−11], 14.9 at 14° from [11−1] and 55 at 13° from [1−1−1], with a harmonic mean of 8.29. Their density-of-states mass, with all bands and valleys, is 8.47 mₑ. At the edge's own wavevector, the next band lies 0.12 eV lower. Among the states within 0.1 eV of the edge, that vertical distance falls to about 0.03 eV.", "The remaining notes are on the crystal's structure and ground state.", "Its volume ends 6% smaller than in the measured structure from which it began. The calculation leaves out thermal and zero-point expansion."], "on_the_method": {"known_error": "We have no test on crystals of molecules or on bands as narrow as its holes', whose masses depend strongly on the functional, and whose real carriers often hop as small polarons."}}, "run_times": {"this_property": ["r²SCAN+rVV10 single point with band energies, 5 runs (36 atoms, 36 k-points): from 12 s (bands at 76 k-points) to 28 s (bands at 320 k-points) on 16 vCPUs (AMD EPYC), summing to 98 s.", "BoltzTraP2, band interpolation and Boltzmann transport (36 atoms, 8 bands, 608 irreducible k-points): 6 s on 4 vCPUs (AMD EPYC).", "Together these used 27 vCPU-minutes."]}}